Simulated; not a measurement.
{"formula": "Ca(BF4)2", "space_group": "C2/m", "property": "electric field gradients and quadrupole couplings", "method": {"name": "r²SCAN", "program": "dft", "known_error": "In our tests on 74 crystals, 83 quadrupole couplings of various elements lay typically 10% from the measured ones, and within 25% four times in five, though small ones can be far off."}, "notes": ["The gradients are for atoms at rest. Vzz is the tensor's principal value of largest size. A coupling is the size of eQVzz/h, for the isotope's tabulated quadrupole moment Q (Stone, IAEA, INDC(NDS)-0833, 2021). A site's number counts its element's sites in the structure's order.", "The remaining notes are on the crystal's structure and ground state.", "The gap of a halide in r²SCAN is typically 25 to 35% too narrow, by our tests."], "caution": "The crystal's structure or ground state is in some doubt; see the notes after the results.", "values": {"sites": {"Ca": {"Vzz_1e21_V_per_m2": 1.77, "asymmetry": 0.13, "isotope": "43Ca", "quadrupole_coupling_size_MHz": 1.75, "highest_NQR_line_MHz": 0.374}, "B": {"Vzz_1e21_V_per_m2": -0.64, "asymmetry": 0.01, "Vzz_axis": "towards a neighbouring F", "isotope": "11B", "quadrupole_coupling_size_MHz": 0.624, "highest_NQR_line_MHz": 0.312}, "F1": {"Vzz_1e21_V_per_m2": 15.7, "asymmetry": 0.06}, "F2": {"Vzz_1e21_V_per_m2": 15.0, "asymmetry": 0.0}, "F3": {"Vzz_1e21_V_per_m2": 15.8, "asymmetry": 0.02}}}, "structure": {"cell": {"a": 9.663, "b": 5.585, "c": 5.239, "beta": 90.28}, "sites": [["Ca", "2a", 0, 0, 0], ["B", "4i", 0.3304, 0, 0.3261], ["F", "4i", 0.1886, 0, 0.2557], ["F", "4i", 0.3454, 0, 0.5837], ["F", "8j", 0.1079, 0.295, 0.7844]], "relaxed_in": "r²SCAN", "starting_structure": "a guess, made by putting other elements into another crystal's structure, and relaxing or resizing it with learned potentials"}, "ground_state": {"method": "r²SCAN", "program": "dft", "energy_above_hull_meV_per_atom": 37, "magnetic_order": "none"}, "notes_on_the_results": {"notes": ["By Löwdin's projections, B's p orbital along the axis of Vzz holds 0.51 electrons, and the two across it 0.50 each on average. These counts move charge from anions to cations, so they compare only between sites with like neighbours, and to about 0.03 electron. In our tests an imbalance of under 0.2 electron followed the gradient poorly.", "The remaining notes are on the crystal's structure and ground state.", "The crystal's relaxation moved far from the starting structure.", "The crystal lies 37 meV per atom above another structure of this formula, in space group Pbca."]}, "run_times": {"this_property": ["r²SCAN single point with electric field gradients (11 atoms, 256 k-points): 11 s on 4 vCPUs (AMD EPYC).", "r²SCAN single point (11 atoms, 256 k-points): 17 s on 4 vCPUs (AMD EPYC).", "Together these used 1.9 vCPU-minutes."]}}